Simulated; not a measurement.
{"formula": "C13H12N2O", "space_group": "P-1", "property": "refractive index and optical absorption", "method": {"name": "r²SCAN+rVV10 by independent particles, moved to HSE06's gap, without excitons, local fields, phonons or spin–orbit coupling", "program": "dft", "known_error": "In our tests on three crystals of molecules or rare-gas atoms the refractive index was 6 to 9% too high, partly because their relaxed cells are denser than the measured ones."}, "notes": ["Local fields, which are strong in a molecule or a molecular ion, would lower the index most along its bonds, and can halve the birefringence, though they hardly changed a carbonate's.", "The onsets rest on HSE06's gap, which is too narrow in such crystals, and leave out excitons, which lower a real edge and so take back much of that error, or reverse it. In our two tests, that gap lay 0.3 and 0.4 eV above the measured edge of absorption.", "Coordinates of k are in the reciprocal axes of the conventional cell.", "The remaining notes are on the crystal's structure and ground state.", "In a crystal of molecules, the gap in r²SCAN+rVV10 was typically 35 to 45% narrower than by G₀W₀ in our tests."], "structure": {"cell": {"a": 5.826, "b": 7.543, "c": 12.076, "alpha": 97.41, "beta": 93.25, "gamma": 109.04}, "sites": [["C", "2i", 0.0443, 0.0153, 0.2054], ["C", "2i", 0.1399, 0.8734, 0.1721], ["C", "2i", 0.1673, 0.2692, 0.9708], ["C", "2i", 0.1736, 0.9925, 0.852], ["C", "2i", 0.1754, 0.6136, 0.4053], ["C", "2i", 0.1811, 0.5255, 0.2977], ["C", "2i", 0.2841, 0.1371, 0.9408], ["C", "2i", 0.3792, 0.8072, 0.5917], ["C", "2i", 0.3796, 0.353, 0.6747], ["C", "2i", 0.3892, 0.7182, 0.4747], ["C", "2i", 0.3876, 0.2644, 0.568], ["C", "2i", 0.4052, 0.5402, 0.2573], ["C", "2i", 0.4227, 0.4284, 0.1493], ["H", "2i", 0.001, 0.5998, 0.4368], ["H", "2i", 0.0112, 0.4449, 0.2459], ["H", "2i", 0.1382, 0.1282, 0.2741], ["H", "2i", 0.1481, 0.5009, 0.074], ["H", "2i", 0.2079, 0.8348, 0.6003], ["H", "2i", 0.2071, 0.3401, 0.7078], ["H", "2i", 0.2187, 0.1794, 0.5165], ["H", "2i", 0.2573, 0.8856, 0.8293], ["H", "2i", 0.3074, 0.8711, 0.2152], ["H", "2i", 0.3933, 0.7142, 0.6525], ["H", "2i", 0.4538, 0.1493, 0.9873], ["H", "2i", 0.4712, 0.0585, 0.3843], ["O", "2i", 0.4172, 0.6444, 0.8588], ["N", "2i", 0.0371, 0.7325, 0.0868], ["N", "2i", 0.2444, 0.4083, 0.0653]], "relaxed_in": "r²SCAN+rVV10", "starting_structure": "a measured one from the Crystallography Open Database"}, "values": {"refractive_index_at_long_wavelengths": 1.83, "electronic_permittivity": 3.35, "refractive_index_at_589_nm": 1.89, "refractive_index_at_589_nm_by_polarisation": {"at 38° from b": 1.6, "at 13° from a": 1.92, "at 39° from c": 2.12}, "birefringence_at_long_wavelengths": 0.446, "birefringence_at_589_nm": 0.519, "abbe_number": 18, "onset_of_direct_absorption_at_1_per_μm_eV": 4.19, "onset_above_band_gap_eV": 0.02, "onset_of_direct_absorption_at_10_per_μm_eV": 4.28, "direct_absorption_at_589_nm_per_μm": 0, "efficiency_of_an_ideal_solar_cell_0.5_μm_thick_by_direct_absorption_percent": 0.0}, "ground_state": {"method": "r²SCAN+rVV10", "program": "dft", "energy_above_hull_meV_per_atom": 161, "magnetic_order": "none"}, "notes_on_the_results": {"notes": ["Every transition is moved up by 0.75 eV, which makes the least direct gap 4.19 eV, as in HSE06. The band gap in HSE06 is 4.17 eV, and without phonons nothing is absorbed between the two.", "The transition across r²SCAN+rVV10's least direct gap, at a point near k = (0.45, 0.18, −0.37), is weak: its Kane energy 2|p|²/m is 0.45 eV, as a mean over polarisations. The first transition at that point whose mean Kane energy is 1 eV or more lies 0.97 eV higher. But absorption is strong just above that gap, so the transition across the least direct gap doesn't describe the edge.", "Some polarisation reaches 1 per μm at 4.19 eV, and at 4.32 eV all of them do, a spread of 0.12 eV. The first polarisation lies at 37° from c and the last at 24° from b, 86° apart.", "Up to 11 eV, the mean ε₂, smoothed by 0.1 eV, has peaks of 4.7 at 4.4 eV, 3.7 at 5.4 eV, 4.2 at 6.1 eV and 2.3 at 7.2 eV.", "The remaining notes are on the crystal's structure and ground state.", "Its volume ends 6% smaller than in the measured structure from which it began. The calculation leaves out thermal and zero-point expansion."]}, "run_times": {"this_property": ["HSE06 single point with band energies (56 atoms, 16 k-points, bands at 7 k-points): 22 s on 16 vCPUs (AMD EPYC).", "r²SCAN+rVV10 single point with independent-particle optics (56 atoms, 40 k-points, 20-point k-mesh for the optics, 207 bands, k·p interpolation between the k-points): 28 s on 16 vCPUs (AMD EPYC).", "r²SCAN+rVV10 single point with independent-particle optics (56 atoms, 40 k-points, 1 k-point for the optics, 76 empty bands): 20 s on 16 vCPUs (AMD EPYC).", "Together these used 19 vCPU-minutes."]}}